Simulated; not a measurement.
{"formula": "Y4MgIr", "space_group": "F-43m", "property": "orbital make-up of the electronic states", "method": {"name": "r²SCAN, with Löwdin's projections of the states", "program": "our DFT code", "known_error": "In our tests on 61 crystals, our DFT code and VASP agreed within 0.05 eV on a centre and 1 point on a share nine times in ten, but another choice of orbitals often changes a share by 10 to 60% of itself, and typically moves a centre by 0.1 eV, or by 0.3 for an early metal's d and 0.7 for a metal's p."}, "notes": ["Our DFT code projects the states on free atoms' orbitals, made orthogonal by Löwdin's method, and our own script averages over energy, so counts and shares are approximate.", "A shell's centre is the mean energy of the middle 80% of its filled states, over all its element's atoms, and its marks are the means around their 10% and 90% points. Its count includes its share of the bonds, so a formally empty shell has one too.", "Energies are from the Fermi level, and states are counted down to −12 eV, or −17 for Y 4d. A shell may have gaps between its marks, so its centre is a mean and needn't be a level. Weight in a distant band can pull a mark far out, and the centre too.", "Densities of states are of both spins, and are converged to about 5%, except beside narrow peaks and in dips. Those at the Fermi level are averaged over about 0.1 eV, so beside a steep edge they take in its tail.", "The rest of the states lies in shells that aren't named, such as most elements' outer s, or in no orbital, as between the atoms. Most metals' empty p shells aren't projected on, so their neighbours' counts and shares take in part of that weight.", "The d shell of Y is wide enough to take in part of the neighbours' states, so its weight in the filled states and at the Fermi level can be too high.", "These states are calculated without spin–orbit coupling, which would split Ir 5d."], "structure": {"cell": {"a": 13.793}, "sites": [["Y", "16e", 0.0953, 0.0953, 0.0953], ["Y", "24f", 0.3124, 0, 0], ["Y", "24g", 0.5616, 0.25, 0.25], ["Mg", "16e", 0.3288, 0.3288, 0.3288], ["Ir", "16e", 0.8906, 0.8906, 0.8906]], "relaxed_in": "r²SCAN", "starting_structure": "a calculated one from the Materials Project"}, "values": {"filled_shells": {"Y 4d": {"electrons_per_atom": 2.1, "centre_eV": -1.48, "lower_mark_eV": -3.4, "upper_mark_eV": -0.2}, "Ir 5d": {"electrons_per_atom": 8.1, "centre_eV": -2.78, "lower_mark_eV": -3.3, "upper_mark_eV": -1.9}}, "states_at_the_fermi_level_per_eV_per_atom": 1.02, "mean_states_per_eV_per_atom_in_ranges_from_the_fermi_level": {"−1.5 to 0 eV": 0.73, "−0.3 to 0 eV": 1.12, "0 to 0.3 eV": 0.91, "0 to 1.5 eV": 0.92}, "shares_at_the_fermi_level_percent": {"Y 4d": 77, "Ir 5d": 3, "the rest": 20}, "states_at_the_fermi_level_per_eV_per_atom_of_its_element": {"Y 4d": 1.17, "Ir 5d": 0.18}}, "ground_state": {"method": "r²SCAN", "program": "our DFT code", "energy_above_hull_meV_per_atom": 1, "magnetic_order": "none"}, "notes_on_the_results": {"notes": ["Within 1.5 eV of the Fermi level the density of states, per eV and atom and averaged over about 0.1 eV, is highest (1.39) at +0.90 eV. It stays above half of that from −0.62 to +1.13 eV. Within 1.5 eV of the Fermi level it is lowest (0.34) at −1.15 eV."]}, "run_times": {"this_property": ["Our DFT code, r²SCAN single point with density of states (24 atoms, 5×5×5 k-mesh, 9×9×9 k-mesh for the density of states): 88 s on 16 vCPUs (AMD EPYC)."]}}